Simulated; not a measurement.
{"formula": "MgZnSe2", "space_group": "P3m1", "property": "Seebeck coefficient against doping and temperature", "of": {"carriers": "electrons"}, "method": {"name": "Boltzmann equation at a constant relaxation time, on r²SCAN's bands with spin–orbit coupling", "program": "The DFT code and BoltzTraP2 26.3.1", "known_error": "In our only tests with gaps over 1 eV in r²SCAN, on three oxides and TiCoSb, whose gaps reach 2.2 eV, it fell short of all 14 measured coefficients, typically by a third."}, "notes": ["BoltzTraP2 interpolated the bands from 157 k-points that symmetry leaves distinct, and misses further points near the edges by about 1 meV.", "Each mass is that of one parabolic band with as many electrons and the same conductivity or Seebeck coefficient.", "The values without an axis are for grains of all orientations side by side.", "While one sign of carrier conducts, the coefficient depends on how the relaxation time changes with energy, and not on its length. The second set of values has scattering in proportion to the density of states, which in doped crystals missed measurements by more, nearly always falling short, and sometimes had the wrong sign.", "Doping only moves the Fermi level in the static crystal's bands, which is crude at 10²¹ per cm³. Phonon drag and polarons are left out, and whether the crystal can be so doped or so heated isn't calculated.", "The remaining notes are on the crystal's structure and ground state.", "The gap in r²SCAN is typically 20 to 30% too narrow, by our tests."], "caution": "Some of these results are doubtful; see the notes after them.", "structure": {"cell": {"a": 3.982, "c": 6.545}, "sites": [["Mg", "1a", 0, 0, 0], ["Zn", "1b", "1/3", "2/3", 0.4677], ["Se", "1b", "1/3", "2/3", 0.8312], ["Se", "1c", "2/3", "1/3", 0.311]], "relaxed_in": "r²SCAN", "starting_structure": "a calculated one from the Alexandria database"}, "values": {"net_doping_per_cm3": [1e+18, 1e+19, 1e+20, 1e+21], "seebeck_coefficient_microvolt_per_K": {"300 K": [-247, -89, -27, null], "600 K": [-336, -156, -71, null], "900 K": [-400, -215, -120, null]}, "seebeck_coefficient_with_scattering_by_density_of_states_microvolt_per_K": {"300 K": [-198, -56, 2, null], "600 K": [-282, -108, 4, null], "900 K": [-334, -149, -10, null]}, "seebeck_coefficient_by_axis_microvolt_per_K": {"a": {"300 K": [-247, -90, -28, null], "600 K": [-337, -157, -74, null], "900 K": [-402, -217, -125, null]}, "c": {"300 K": [-246, -88, -25, null], "600 K": [-335, -154, -64, null], "900 K": [-396, -210, -107, null]}}, "conductivity_over_relaxation_time_1e18_per_ohm_m_s": {"300 K": [0.19, 1.8, 13, null], "600 K": [0.18, 1.7, 13, null], "900 K": [0.16, 1.6, 12, null]}, "conductivity_over_relaxation_time_by_axis_1e18_per_ohm_m_s": {"a": {"300 K": [0.2, 1.9, 14, null], "600 K": [0.19, 1.8, 14, null], "900 K": [0.17, 1.7, 13, null]}, "c": {"300 K": [0.17, 1.6, 11, null], "600 K": [0.16, 1.5, 11, null], "900 K": [0.14, 1.4, 9.8, null]}}, "fermi_level_above_the_conduction_band_bottom_eV": {"300 K": [0.0, 0.11, 0.44, null], "600 K": [-0.07, 0.09, 0.42, null], "900 K": [-0.16, 0.05, 0.37, null]}, "conductivity_mass_in_electron_masses": {"300 K": [0.15, 0.16, 0.21, null], "600 K": [0.16, 0.17, 0.22, null], "900 K": [0.17, 0.18, 0.24, null]}, "seebeck_mass_in_electron_masses": {"300 K": [0.14, 0.15, 0.19, null], "600 K": [0.15, 0.15, 0.26, null], "900 K": [0.16, 0.17, 0.32, null]}, "highest_power_factor_over_relaxation_time_1e10_W_per_m_K2_s": {"300 K": 1.7, "600 K": 13, "900 K": 34}, "doping_at_that_power_factor_per_cm3": {"300 K": 1e+20, "600 K": 2e+20, "900 K": 2e+20}, "seebeck_coefficient_at_that_power_factor_microvolt_per_K": {"300 K": -33, "600 K": -84, "900 K": -124}, "with_a_coefficient_of_at_least_100_microvolt_per_K": {"highest_power_factor_over_relaxation_time_1e10_W_per_m_K2_s": {"300 K": 1.5, "600 K": 4.2}, "doping_at_that_power_factor_per_cm3": {"300 K": 5e+18, "600 K": 1e+19}, "seebeck_coefficient_at_that_power_factor_microvolt_per_K": {"300 K": -133, "600 K": -132}}, "gap_of_these_bands_eV": 1.82}, "ground_state": {"method": "r²SCAN", "program": "dft", "energy_above_hull_meV_per_atom": 95, "magnetic_order": "none"}, "notes_on_the_results": {"notes": ["The bands have a gap of 1.82 eV, against a gap of 1.95 eV without spin–orbit coupling.", "Within 0.3 eV of their bottom, the conduction bands have minima at Γ (one valley).", "A null Seebeck coefficient at one doping is where the Fermi level would lie over 0.5 eV beyond the gap, which wasn't calculated.", "The highest power factor is sought among the dopings of 10¹⁷ to 10²¹ per cm³ that give the coefficient the carriers' own sign, and leave the Fermi level within 0.5 eV of the gap. At 300, 600 and 900 K it is still rising at one of those limits. At 300 and 600 K its coefficient is under 100 μV/K in size, so the carriers' own conduction of heat would leave a poor thermoelectric.", "The remaining notes are on the crystal's structure and ground state.", "Another structure of this formula, one from Alexandria in space group Pna2_1, lies 82 meV per atom below the crystal."]}, "run_times": {"this_property": ["r²SCAN+SOC single point with band energies, 3 runs (4 atoms, 144 k-points): from 11 s (bands at 54 k-points) to 16 s (bands at 18 k-points) on 4 vCPUs (Intel Xeon), summing to 40 s.", "r²SCAN+SOC single point with band energies (4 atoms, 144 k-points, bands at 99 k-points): 5 s on 16 vCPUs (AMD EPYC).", "BoltzTraP2, band interpolation and Boltzmann transport (4 atoms, 12 bands, 157 irreducible k-points): 21 s on 4 vCPUs (AMD EPYC).", "BoltzTraP2, band interpolation and search for valleys (4 atoms, 12 bands, 157 irreducible k-points): 18 s on 4 vCPUs (AMD EPYC).", "Together these used 6.6 vCPU-minutes."]}}